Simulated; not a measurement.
{"formula": "LaAl3(BO3)4", "space_group": "R32", "property": "phonon spectrum", "method": {"name": "harmonic phonons by finite displacements in r²SCAN", "program": "The DFT code for the forces and phonopy 4.13 for the interpolation, with our own scripts for the force constants and sums", "known_error": "In our tests of r²SCAN on insulators without moments, the highest optical frequency at Γ, without any longitudinal shift, was typically 1.3% from the measured one (91 crystals) and the entropy at 298 K 1.2% (62), with nine in ten within about 6 and 4%, but one soft polar mode was 30% too low."}, "notes": ["The force constants are from frozen waves at 4 distinct wavevectors, on a superlattice that is at least 11 Å across.", "The LO–TO splitting is from Born charges and ε∞ found by perturbation theory with r²SCAN.", "The optical frequencies at Γ are without the shift of the longitudinal modes.", "The sums over the modes are given whether or not the crystal survives to each temperature, and leave out anharmonicity and thermal expansion.", "An instability between the calculated wavevectors could be missed, as could a weak one to a uniform strain.", "The Debye temperature is that of a Debye spectrum with the same mean frequency, and can lie far from the usual one, which rests on the sound waves.", "The dispersion's lines are in the reciprocal axes of the conventional cell, and run from Γ up to the wave that doubles the primitive cell. A point with * is interpolated, which is least sure for the lowest branches, and can make a real mode imaginary. At ζ = 0 the longitudinal modes have their shift for that direction.", "Wavevectors q are in the reciprocal axes of the conventional cell. After ≡ comes the shortest equivalent one.", "The remaining notes are on the crystal's structure and ground state.", "The gap in r²SCAN is typically 20 to 30% too narrow, by our tests."], "structure": {"cell": {"a": 9.366, "c": 7.357}, "sites": [["La", "3a", 0, 0, 0], ["Al", "9d", 0.5567, 0, 0], ["B", "3b", 0, 0, 0.5], ["B", "9e", 0.4402, 0, 0.5], ["O", "9e", 0.589, 0, 0.5], ["O", "9e", 0.8514, 0, 0.5], ["O", "18f", 0.0345, 0.2225, 0.195]], "relaxed_in": "r²SCAN", "starting_structure": "a calculated one from the Alexandria database"}, "values": {"has_imaginary_modes": false, "highest_frequency_cm-1": 1472, "optical_frequencies_at_gamma_cm-1": [45, 107, 107, 209, 209, 220, 247, 255, 255, 261, 284, 294, 294, 331, 331, 332, 367, 367, 373, 379, 405, 405, 412, 412, 432, 458, 458, 463, 467, 467, 526, 526, 552, 605, 605, 660, 661, 661, 670, 691, 693, 693, 759, 759, 777, 938, 985, 985, 1021, 1215, 1215, 1257, 1257, 1262, 1354, 1370, 1370], "highest_longitudinal_frequency_at_gamma_cm-1": 1472, "frequencies_at_zone_boundary_cm-1": {"q = (1/2, 0, 1/2)": [61, 90, 136, 153, 168, 176, 206, 218, 231, 245, 259, 261, 282, 296, 299, 306, 320, 325, 338, 348, 355, 376, 376, 391, 396, 416, 422, 439, 452, 466, 469, 477, 495, 510, 519, 542, 609, 627, 644, 650, 664, 682, 691, 697, 739, 744, 768, 802, 941, 994, 1000, 1011, 1216, 1217, 1250, 1272, 1288, 1365, 1378, 1410], "q = (0, 1/2, 1) ≡ (1/2, 1/2, 0)": [72, 108, 140, 147, 184, 203, 208, 228, 238, 249, 269, 283, 287, 291, 296, 307, 323, 336, 344, 346, 354, 367, 376, 406, 412, 415, 426, 441, 442, 457, 461, 479, 487, 500, 504, 534, 623, 630, 641, 651, 668, 683, 692, 702, 704, 755, 780, 786, 954, 996, 996, 1015, 1187, 1209, 1235, 1276, 1322, 1353, 1378, 1462], "q = (0, 0, 3/2) ≡ (0, 1, 1/2)": [103, 119, 119, 184, 185, 185, 204, 204, 259, 259, 261, 280, 280, 280, 311, 311, 333, 343, 343, 356, 356, 367, 377, 408, 408, 414, 420, 420, 442, 457, 481, 486, 486, 519, 528, 528, 617, 617, 645, 663, 663, 682, 699, 699, 726, 726, 777, 785, 952, 1006, 1006, 1008, 1183, 1183, 1209, 1295, 1295, 1406, 1406, 1424]}, "dispersion_cm-1": {"(ζ, 0, 0)": {"ζ = 0": [0, 0, 0, 45, 107, 121, 209, 209, 220, 247, 255, 256, 261, 284, 294, 294, 331, 332, 335, 367, 373, 376, 379, 405, 410, 412, 413, 432, 458, 461, 463, 467, 508, 526, 552, 600, 605, 623, 660, 661, 661, 670, 691, 693, 697, 759, 769, 777, 938, 985, 988, 1021, 1215, 1239, 1257, 1262, 1291, 1354, 1370, 1472], "ζ = 3/4*": [98, 110, 131, 135, 180, 201, 202, 225, 230, 240, 268, 280, 289, 295, 311, 315, 324, 332, 336, 351, 356, 369, 384, 390, 407, 425, 427, 440, 443, 452, 462, 468, 493, 503, 526, 536, 602, 625, 632, 656, 679, 684, 697, 700, 707, 755, 769, 798, 948, 995, 1003, 1012, 1187, 1206, 1226, 1283, 1308, 1357, 1400, 1450], "ζ = 3/2": [72, 108, 140, 147, 184, 203, 208, 228, 238, 249, 269, 283, 287, 291, 296, 307, 323, 336, 344, 346, 354, 367, 376, 406, 412, 415, 426, 441, 442, 457, 461, 479, 487, 500, 504, 534, 623, 630, 641, 651, 668, 683, 692, 702, 704, 755, 780, 786, 954, 996, 996, 1015, 1187, 1209, 1235, 1276, 1322, 1353, 1378, 1462]}, "(ζ, ζ, 0)": {"ζ = 0": [0, 0, 0, 45, 107, 121, 209, 209, 220, 247, 255, 256, 261, 284, 294, 294, 331, 332, 335, 367, 373, 376, 379, 405, 410, 412, 413, 432, 458, 461, 463, 467, 508, 526, 552, 600, 605, 623, 660, 661, 661, 670, 691, 693, 697, 759, 769, 777, 938, 985, 988, 1021, 1215, 1239, 1257, 1262, 1291, 1354, 1370, 1472], "ζ = 1/3*": [65, 95, 119, 135, 168, 189, 213, 229, 242, 243, 257, 276, 289, 294, 298, 309, 314, 334, 335, 347, 365, 369, 385, 394, 406, 413, 430, 431, 442, 451, 465, 472, 491, 507, 535, 549, 619, 629, 644, 653, 667, 678, 692, 700, 702, 756, 776, 784, 948, 993, 999, 1014, 1199, 1211, 1241, 1274, 1314, 1353, 1376, 1465], "ζ = 1/2": [72, 108, 140, 147, 184, 203, 208, 228, 238, 249, 269, 283, 287, 291, 296, 307, 323, 336, 344, 346, 354, 367, 376, 406, 412, 415, 426, 441, 442, 457, 461, 479, 487, 500, 504, 534, 623, 630, 641, 651, 668, 683, 692, 702, 704, 755, 780, 786, 954, 996, 996, 1015, 1187, 1209, 1235, 1276, 1322, 1353, 1378, 1462]}, "(0, 0, ζ)": {"ζ = 0": [0, 0, 0, 72, 107, 107, 209, 209, 220, 247, 255, 255, 261, 294, 294, 307, 331, 331, 332, 367, 367, 373, 405, 405, 408, 412, 412, 447, 458, 458, 467, 467, 508, 526, 526, 552, 605, 605, 661, 661, 661, 670, 693, 693, 750, 759, 759, 852, 938, 985, 985, 1021, 1215, 1215, 1257, 1257, 1262, 1356, 1370, 1370], "ζ = 3/4*": [107, 118, 119, 136, 177, 197, 214, 229, 236, 241, 248, 264, 270, 296, 303, 307, 320, 331, 332, 353, 360, 377, 378, 400, 419, 420, 421, 440, 445, 455, 468, 489, 490, 497, 511, 526, 588, 623, 629, 661, 672, 689, 698, 702, 722, 759, 762, 823, 946, 989, 1001, 1014, 1189, 1212, 1233, 1273, 1306, 1351, 1404, 1420], "ζ = 3/2": [103, 119, 119, 184, 185, 185, 204, 204, 259, 259, 261, 280, 280, 280, 311, 311, 333, 343, 343, 356, 356, 367, 377, 408, 408, 414, 420, 420, 442, 457, 481, 486, 486, 519, 528, 528, 617, 617, 645, 663, 663, 682, 699, 699, 726, 726, 777, 785, 952, 1006, 1006, 1008, 1183, 1183, 1209, 1295, 1295, 1406, 1406, 1424]}}, "density_of_states": {"bin_width_cm-1": 100, "percent_of_modes": [3, 7, 14, 16, 15, 5, 13, 7, 0, 4, 3, 1, 6, 4, 2]}, "mean_frequency_cm-1": 575, "mean_frequency_by_element_cm-1": {"La": 139, "Al": 407, "B": 911, "O": 542}, "debye_temperature_of_the_mean_frequency_K": 1104, "widest_gap_cm-1": 157, "branch_groups": [{"branches": 48, "range_cm-1": [0, 852], "kinetic_energy_percent": {"O": 62, "Al": 19, "B": 13}}, {"branches": 1, "range_cm-1": [938, 954], "kinetic_energy_percent": {"O": 96}}, {"branches": 3, "range_cm-1": [983, 1021], "kinetic_energy_percent": {"O": 96}}, {"branches": 5, "range_cm-1": [1178, 1322], "kinetic_energy_percent": {"B": 71, "O": 29}}, {"branches": 3, "range_cm-1": [1351, 1472], "kinetic_energy_percent": {"B": 71, "O": 29}}], "zero_point_energy_meV_per_atom": 107.0, "vibrational_free_energy_meV_per_atom": {"50 K": 107, "100 K": 106, "200 K": 102, "298 K": 92, "600 K": 33, "1000 K": -93}, "vibrational_entropy_J_per_K_mol_atoms": {"50 K": 0.5, "100 K": 2.1, "200 K": 7.0, "298 K": 12.1, "600 K": 24.6, "1000 K": 35.9}, "isochoric_heat_capacity_J_per_K_mol_atoms": {"50 K": 1.1, "100 K": 4.2, "200 K": 10.5, "298 K": 14.7, "600 K": 20.7, "1000 K": 23.2}, "isochoric_specific_heat_at_298_K_J_per_g_K": 0.646, "mean_on_site_force_constant_N_per_m": {"La": 238, "Al": 301, "B": 632, "O": 368}, "rms_displacement_along_one_axis_at_298_K_Å": {"La": 0.072, "Al": 0.06, "B": 0.064, "O": 0.073}, "rms_displacement_along_one_axis_at_0_K_Å": {"La": 0.033, "Al": 0.043, "B": 0.05, "O": 0.052}, "rms_displacement_by_axis_at_298_K_Å": {"La": {"c": 0.075, "perpendicular to c": 0.071}, "Al": {"c": 0.063, "perpendicular to c": 0.059}, "B": {"c": 0.072, "perpendicular to c": 0.06}, "O": {"c": 0.081, "perpendicular to c": 0.068}}}, "ground_state": {"method": "r²SCAN", "program": "dft", "energy_above_hull_meV_per_atom": 0, "magnetic_order": "none"}, "notes_on_the_results": {"notes": ["The zone's boundary is listed only where a wave doubles the cell. The softest mode there has 75% of its kinetic energy on La and 18% on O. La moves furthest."]}, "run_times": {"this_property": ["r²SCAN single point, 27 runs (20 atoms, 4×4×4 k-mesh): 9 to 19 s each on 4 vCPUs (AMD EPYC), summing to 6.1 min.", "r²SCAN single point, 75 runs (40 atoms, 32 k-points): 8 to 20 s each on 16 vCPUs, summing to 16 min.", "r²SCAN DFPT permittivity and Born charges with their ground state (20 atoms, 4×4×4 k-mesh, further k-points of its own for the field's response): 10 s on 16 vCPUs (AMD EPYC).", "phonopy, phonon spectrum and thermal properties from given force constants (20 atoms): 4 s on 4 vCPUs (AMD EPYC).", "phonopy, phonon density of states from given force constants (20 atoms): 3 s on 4 vCPUs (AMD EPYC).", "phonopy, phonon dispersion from given force constants (20 atoms): 2 s on 4 vCPUs (AMD EPYC).", "Together these used 4.7 vCPU-hours."]}}